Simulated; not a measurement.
{"material": "amorphous Al₅₆Si₄₄ oxynitride with 44% N", "family": "silicate glasses and oxynitrides", "design": {"base": "Si", "second": "Al", "second_percent": 56, "third": null, "third_percent": 0, "fourth": null, "fourth_percent": 0, "nitrogen": 44}, "nominal_atomic_percent": {"Al": 23.24, "N": 25.74, "O": 32.76, "Si": 18.26}, "method": "One cell of this glass, which learned potentials quenched from the melt and DFT then relaxed. One cell's values scatter about the glass's. Springs kept the hot anions from pairing. So fast a quench leaves more disorder than a real glass has, and the composition may really crystallise or unmix. VASP then calculated the cells in r²SCAN+rVV10 at one k-point, without spin. A learned potential proposes how the ions follow a strain or a field, and directions in which it slides are pinned. That can leave one cell's modulus a fifth too high. The moduli are Voigt's averages, an upper bound. Neighbours are counted within 1.32 times the cation's usual distance to its three nearest anions, and their means are over the cations. The mean bond length averages each kind of bond's median. The formation energy is from the elements' crystals and molecules, with no correction. The electrons' responses are plain r²SCAN's. The spectrum is of independent electrons on a finer mesh, with the empty bands raised by HSE06's shift. Tauc's line is fitted where α is 30,000 to 200,000 per cm, and no gap is given where it ends well below the cells' lowest transitions. The index is at 633 nm, from ε∞ in a finite field, with that spectrum's dispersion.", "check_against_measurements": {"summary": "Against measurements on dense films and bulk glasses of oxides and oxynitrides, this method's mean error, and its root-mean-square error in a change, were: density 1% low and 5% (45 cases); Young's modulus 18% low and 21% (29 cases); index 1% high and 3% (34 cases); dielectric constant κ 3% low and 37% (76 cases); Tauc gap 13% low and 23% (31 cases, and 1 with no value). Over amorphous materials of all sorts, they were 1% high and 2% for 50 bond lengths, and 1% high and 13% for 53 coordination numbers. No formation energy or thermal conductivity was compared.", "properties": {"density": {"bar": "met", "least_change_taken_as_resolved": "12%"}, "Young's modulus": {"bar": "missed, with an error in a change of 21% (23% among films), against a bar of 11% and 64% for predicting no change", "least_change_taken_as_resolved": "26%"}, "refractive index": {"bar": "missed, with an error in a change of 4.1% among films, against a bar of 3.5% and 19% for predicting no change", "least_change_taken_as_resolved": "7%"}, "dielectric constant κ": {"bar": "missed, with an error in a change of 37% (45% among films), against a bar of 15% and 90% for predicting no change", "least_change_taken_as_resolved": "57%"}, "Tauc gap": {"bar": "missed, with an error in a change of 23%, against a bar of 9% and 39% for predicting no change", "least_change_taken_as_resolved": "26%"}, "mean bond length": {"bar": "missed, with an error in a change of 2.7% among films, against a bar of 2% and 22% for predicting no change", "least_change_taken_as_resolved": "4%"}, "mean coordination number": {"bar": "missed, with an error in a change of 13% (15% among films), against a bar of 10% and 69% for predicting no change", "least_change_taken_as_resolved": "17%"}}}, "atoms_in_the_cell": {"Al": 24, "N": 26, "O": 33, "Si": 18}, "density_g_per_cm3": 2.981, "youngs_modulus_gpa": 175.275, "mean_coordination": 4.31, "mean_bond_length_angstrom": 1.799, "formation_energy_ev_per_atom": -2.196, "static_dielectric_constant": 8.412, "refractive_index": 1.816, "tauc_gap_ev": 4.913, "bulk_modulus_gpa": 113.891, "shear_modulus_gpa": 70.476, "electronic_dielectric_constant": 3.225, "hse06_gap_between_levels_at_gamma_ev": 4.053, "failures": [], "structure_from_the_learned_potential": {"cubic_cell_side_angstrom": 10.468, "positions_angstrom": {"Al": [[7.75, 5.895, 5.722], [3.688, 4.245, 1.684], [10.151, 2.395, 0.715], [5.248, 1.044, 0.335], [7.281, 6.012, 9.196], [1.724, 6.758, 1.847], [7.652, 1.382, 2.431], [2.201, 8.104, 8.146], [7.362, 9.099, 10.241], [3.946, 8.245, 2.865], [4.474, 5.588, 6.418], [2.296, 6.977, 5.066], [0.167, 2.944, 8.231], [0.149, 0.232, 9.411], [5.366, 4.238, 9.748], [5.0, 10.2, 8.208], [7.474, 9.459, 5.253], [3.064, 1.098, 5.786], [9.557, 9.967, 1.68], [6.765, 8.837, 2.466], [7.479, 3.742, 7.67], [9.513, 8.234, 4.183], [10.158, 7.811, 6.647], [6.117, 6.171, 1.127]], "N": [[1.464, 0.177, 5.272], [5.265, 9.301, 3.316], [9.403, 9.372, 10.315], [2.43, 5.24, 6.35], [9.389, 9.364, 5.781], [2.759, 6.482, 8.807], [3.936, 8.768, 9.026], [5.465, 6.164, 9.802], [4.363, 1.279, 4.402], [1.41, 9.087, 9.609], [9.591, 6.656, 5.272], [5.854, 1.329, 2.012], [0.259, 6.66, 0.483], [0.078, 9.161, 3.004], [0.263, 4.072, 4.914], [3.555, 0.261, 0.423], [8.089, 4.13, 4.957], [3.965, 1.078, 7.431], [4.163, 4.174, 7.991], [3.055, 2.584, 2.094], [4.986, 7.091, 7.322], [2.392, 5.261, 1.041], [9.291, 5.437, 2.831], [1.214, 4.306, 8.957], [7.954, 6.035, 0.435], [1.342, 6.361, 3.61]], "O": [[7.926, 3.126, 2.412], [4.003, 6.519, 4.804], [4.714, 6.628, 2.505], [4.996, 2.405, 9.608], [6.162, 10.394, 9.66], [6.163, 9.606, 6.914], [10.263, 4.201, 0.677], [9.837, 1.953, 9.494], [0.151, 0.405, 7.661], [7.66, 5.542, 7.45], [6.651, 5.477, 3.018], [1.334, 2.722, 6.926], [9.187, 3.333, 7.222], [7.851, 8.394, 3.731], [2.865, 8.181, 1.323], [6.213, 2.66, 7.191], [7.083, 4.108, 9.314], [10.129, 7.5, 8.372], [7.774, 10.034, 1.654], [1.146, 1.337, 0.469], [7.1, 0.499, 4.168], [5.27, 4.392, 1.029], [2.616, 8.566, 4.037], [7.245, 7.666, 5.963], [5.898, 5.329, 5.345], [2.158, 0.228, 2.656], [1.531, 7.926, 6.501], [9.435, 1.283, 1.848], [4.3, 4.227, 3.483], [6.443, 8.043, 0.966], [9.548, 1.594, 5.399], [2.703, 2.837, 4.96], [7.238, 7.954, 8.719]], "Si": [[7.934, 4.433, 3.295], [3.718, 2.63, 3.657], [10.397, 0.306, 6.043], [1.147, 5.08, 10.448], [4.759, 2.506, 7.912], [5.501, 0.489, 3.46], [2.505, 1.16, 1.401], [1.68, 3.816, 5.773], [1.49, 9.784, 3.783], [10.444, 8.059, 9.863], [4.38, 7.047, 8.914], [9.353, 5.667, 1.15], [6.385, 8.001, 7.285], [10.412, 5.594, 4.136], [9.379, 3.21, 5.531], [2.563, 4.951, 8.089], [5.145, 5.662, 3.862], [2.982, 9.225, 10.432]]}}, "structure_relaxed_by_dft": {"cubic_cell_side_angstrom": 10.445, "positions_angstrom": {"Al": [[7.735, 5.881, 5.704], [3.69, 4.238, 1.673], [10.102, 2.389, 0.733], [5.238, 1.054, 0.348], [7.275, 5.998, 9.169], [1.735, 6.731, 1.834], [7.63, 1.386, 2.432], [2.193, 8.084, 8.132], [7.34, 9.087, 10.227], [3.933, 8.226, 2.866], [4.458, 5.576, 6.392], [2.296, 6.965, 5.055], [0.177, 2.835, 8.189], [0.128, 0.24, 9.414], [5.358, 4.233, 9.726], [4.99, 10.189, 8.191], [7.455, 9.452, 5.265], [3.032, 1.126, 5.791], [9.534, 9.945, 1.696], [6.752, 8.819, 2.468], [7.486, 3.714, 7.666], [9.486, 8.22, 4.19], [10.131, 7.779, 6.64], [6.104, 6.161, 1.127]], "N": [[1.457, 0.184, 5.269], [5.255, 9.276, 3.331], [9.369, 9.346, 10.293], [2.431, 5.233, 6.318], [9.367, 9.347, 5.805], [2.743, 6.459, 8.779], [3.927, 8.746, 8.998], [5.457, 6.147, 9.779], [4.353, 1.276, 4.422], [1.397, 9.07, 9.584], [9.574, 6.636, 5.258], [5.828, 1.33, 2.032], [0.268, 6.64, 0.477], [0.076, 9.135, 3.017], [0.254, 4.059, 4.894], [3.545, 0.271, 0.408], [8.064, 4.117, 4.929], [3.941, 1.082, 7.429], [4.162, 4.175, 7.966], [3.043, 2.582, 2.081], [4.979, 7.07, 7.301], [2.396, 5.241, 1.017], [9.27, 5.433, 2.821], [1.206, 4.256, 8.924], [7.945, 6.037, 0.427], [1.353, 6.333, 3.593]], "O": [[7.898, 3.135, 2.356], [4.001, 6.514, 4.783], [4.687, 6.609, 2.483], [4.985, 2.409, 9.596], [6.147, 10.378, 9.647], [6.166, 9.592, 6.899], [10.244, 4.186, 0.685], [9.759, 1.95, 9.504], [0.144, 0.522, 7.663], [7.663, 5.514, 7.433], [6.642, 5.489, 3.006], [1.375, 2.708, 6.892], [9.179, 3.298, 7.195], [7.835, 8.389, 3.734], [2.857, 8.168, 1.315], [6.213, 2.64, 7.184], [7.075, 4.096, 9.302], [10.105, 7.463, 8.359], [7.75, 10.022, 1.646], [1.123, 1.32, 0.456], [7.089, 0.502, 4.175], [5.278, 4.38, 1.033], [2.608, 8.547, 4.035], [7.236, 7.645, 5.948], [5.891, 5.314, 5.33], [2.156, 0.221, 2.64], [1.527, 7.903, 6.489], [9.424, 1.28, 1.896], [4.306, 4.211, 3.468], [6.422, 8.027, 0.968], [9.52, 1.583, 5.358], [2.695, 2.844, 4.917], [7.219, 7.937, 8.703]], "Si": [[7.917, 4.427, 3.268], [3.727, 2.613, 3.636], [10.37, 0.317, 6.035], [1.15, 5.053, 10.407], [4.748, 2.504, 7.895], [5.486, 0.488, 3.481], [2.492, 1.16, 1.388], [1.679, 3.815, 5.737], [1.486, 9.77, 3.781], [10.416, 8.04, 9.845], [4.367, 7.023, 8.89], [9.338, 5.653, 1.142], [6.372, 7.978, 7.265], [10.396, 5.582, 4.12], [9.35, 3.196, 5.504], [2.548, 4.927, 8.061], [5.136, 5.652, 3.847], [2.974, 9.212, 10.399]]}}, "run_times": ["melt and quench on the learned potential PET-MAD-S 1.6 (with VASP's single points, to correct its pressure), 6 runs (99 to 101 atoms): 4,906 to 6,613 s each on 4 vCPUs (AMD EPYC).", "r²SCAN+rVV10 relaxation in VASP, 6 runs (99 to 101 atoms): 276 to 381 s each on 16 vCPUs (AMD EPYC).", "r²SCAN response to a field in VASP, 4 runs (99 to 101 atoms): 409 to 1,336 s each on 16 vCPUs (AMD EPYC, Intel Xeon).", "r²SCAN+rVV10 force constants in VASP, 4 runs (99 to 101 atoms): 563 to 706 s each on 16 vCPUs (AMD EPYC).", "r²SCAN+rVV10 elastic constants in VASP, 6 runs (99 to 101 atoms): 503 to 969 s each on 16 vCPUs (AMD EPYC, Intel Xeon).", "HSE06 levels in VASP, 4 runs (99 to 101 atoms): 121 to 145 s each on 16 vCPUs (AMD EPYC).", "r²SCAN optical spectrum in VASP, 4 runs (99 to 101 atoms): 295 to 516 s each on 16 vCPUs (AMD EPYC)."]}